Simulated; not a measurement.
{"formula": "MnV4S8", "space_group": "F-43m", "property": "effective masses", "method": {"name": "r²SCAN without spin–orbit coupling or phonons, as the bare bands' conductivity masses, averaged over each edge's carriers at 300 K", "program": "The DFT code and BoltzTraP2 26.3.1", "known_error": "We have no test on magnets, whose masses depend strongly on the functional."}, "notes": ["The distance to the next band is the least at one k-point, among the states within 0.1 eV of the edge.", "A density-of-states mass is that of one band with both spins which would hold as many carriers.", "The moments are held in their order, which a real crystal may have lost at 300 K. Another order, even of nearly the same energy, can halve or double a heavy mass.", "The remaining notes are on the crystal's structure and ground state.", "r²SCAN can choose the wrong magnetic order, or give one to a crystal that really has none."], "caution": "Some of these results are doubtful; see the notes after them.", "structure": {"cell": {"a": 9.83}, "sites": [["Mn", "4a", 0, 0, 0], ["V", "16e", 0.3891, 0.3891, 0.3891], ["S", "16e", 0.137, 0.137, 0.137], ["S", "16e", 0.6252, 0.6252, 0.6252]], "relaxed_in": "r²SCAN", "starting_structure": "a calculated one from the Alexandria database"}, "values": {"electron_mass_mₑ": 2.1, "electron_density_of_states_mass_mₑ": 1.5, "effective_density_of_conduction_states_at_300_K_per_cm3": 4.5e+19, "conduction_bottom_at": "Γ", "distance_to_the_next_conduction_band_of_its_spin_eV": 0.0, "distance_to_the_conduction_bottom_of_the_other_spin_eV": 0.1, "hole_mass_mₑ": 2.6, "hole_density_of_states_mass_mₑ": 3.3, "effective_density_of_valence_states_at_300_K_per_cm3": 1.5e+20, "valence_top_at": "Γ", "distance_to_the_next_valence_band_of_its_spin_eV": 0.0, "distance_to_the_valence_top_of_the_other_spin_eV": 0.95}, "ground_state": {"method": "r²SCAN", "program": "dft", "energy_above_hull_meV_per_atom": 0, "magnetic_order": "ferromagnetic"}, "notes_on_the_results": {"notes": ["Two bands of one spin meet at the conduction bottom, to within 5 meV.", "Three bands of one spin meet at the valence top, to within 5 meV.", "The gap of these bands, 0.37 eV, is well under HSE06's, 1.22, but HSE06 can overstate the gaps of such compounds, so either may be the nearer.", "The real crystal may be a metal, without these band edges.", "The remaining notes are on the crystal's structure and ground state.", "Without a U, the gap in r²SCAN of a compound with moments on an open d shell can be several times too narrow."]}, "run_times": {"this_property": ["r²SCAN single point with band energies, 2 runs (13 atoms, 6×6×6 k-mesh, spin-polarised): 25 s (bands at 12 k-points) and 28 s (bands at 16 k-points) on 4 vCPUs (Intel Xeon).", "r²SCAN single point with band energies, 4 runs (13 atoms, 6×6×6 k-mesh, spin-polarised): from 13 s (bands at 27 k-points) to 65 s (bands at 320 k-points) on 16 vCPUs (Intel Xeon), summing to 2.4 min.", "BoltzTraP2, band interpolation and Boltzmann transport (13 atoms, 10 bands, 110 irreducible k-points): 11 s on 4 vCPUs (Intel Xeon).", "Together these used 42 vCPU-minutes."]}}